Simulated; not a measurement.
{"what": "Modifying a surface, as before an etch: added I, on bare CoSi₂(111), ending in a Si–Co–Si trilayer", "coverage": "4 I atoms in the cell, which is 3.6 per nm², or 4/9 for each (1×1) cell of the unreconstructed face", "series": "The coverage changes, through 1, 4, 9 and 14 in the cell.", "method": "Plane-wave PAW DFT in our DFT code, with a smooth cutoff centred on 570 eV, a shifted 3×3 mesh, a dipole correction, and Gaussian smearing of 0.2 eV, extrapolated to zero. Slabs and gases were relaxed in r²SCAN+rVV10. RPBE and rev-vdW-DF2 are single points on the r²SCAN+rVV10 structures and lattice, and of those only rev-vdW-DF2 has dispersion. The cell keeps the untreated lattice, so a modified layer can be strained. Energies have no zero-point, thermal or spin–orbit terms, and none is a barrier. Each slab's energy had a search for lower electronic states, spin-polarised ones included. Each gas is the lowest of a few shapes, in each functional's own lowest spin, which needn't be the measured ground state.", "starting_surface": "Co₂₇Si₅₄, over 109.8 Å². The slab was cut from the bulk crystal, with 3 Si–Co–Si trilayers. The lowest is held at the bulk's places.", "search": "Basin hopping with short anneals, on the learned potentials PET-MAD-XS and PET-MAD-S (1.6), which have no spin, tried 5,418 structures, with the added atoms on the surface, in its bonds and beneath it. The lowest structures with other added elements were also tried here, first on a learned potential. The surface's own atoms could move, but none was added or lost. A structure didn't count if a molecule had come off, if two like added atoms had bonded, if one lay among the held atoms, or if it stood over 6 Å above the starting top. DFT calculated 16 of them and relaxed 3, with PET-MAD-S choosing the optimiser's steps. DFT ranked them without spin, apart from the few that had a search for lower states. The lowest in this cell needn't be the real surface's form, nor one that it can reach.", "known_errors": "This surface's values haven't been checked against measurements. On elemental metals, r²SCAN+rVV10 overbound 14 measured adatoms by a mean 12% of their bonds (0.41 eV), and RPBE erred by 5%. Against nine measured enthalpies of reactions among main-group gases, the bare electronic energies were off by a mean 2% (0.16 eV) in r²SCAN+rVV10, 8% in RPBE, 5% in rev-vdW-DF2 and 2% in HSE06. Against four of tungsten's fluorides, which also lack spin–orbit coupling, r²SCAN+rVV10 overbound by a mean 7% (0.9 eV). Removal energies haven't been checked against measurements, and aren't etch rates. They can jump by several eV between coverages, with how well the hole heals. Of about 1,600 whose remaining atoms another calculation also reached, a fifth were over 10% lower with the rest in its lowest known form. RPBE's removal energies can be far below the others'. In one test each on Si, TiN and HfO₂, relaxing the slabs in RPBE at its own volume raised them by 1, 5 and 19% (up to 0.65 eV), which closed under a fifth of that difference. A second search, twice as hard and from another seed, ended over 0.05 eV a cell above or below the first in 3 of 78 plain overlayers, and in 33 of 76 rebuilt layers. Those 33 differed by a median 3% of the mean reaction energy (0.04 eV), and four by over 10%. On the same structures and one k-point, VASP differed from our DFT code by a mean 0.7% in both 173 reaction energies (0.01 eV) and 100 removal energies (0.03 eV). ", "lowest_structure_in_r²SCAN+rVV10": "The added atoms lie on the surface, and break none of its back bonds.", "reaction_energies_eV (negative is downhill)": [{"reaction": "1/2 I₂(g) → I(surface)", "mean_from_the_starting_surface": {"r²SCAN+rVV10": -1.66, "RPBE": -0.96, "rev-vdW-DF2": -1.44}, "methods_on_its_sign": "they agree", "mean_from_1_to_4_in_the_cell": {"r²SCAN+rVV10": -1.66, "RPBE": -0.95, "rev-vdW-DF2": -1.44}}, {"reaction": "I(g) → I(surface)", "mean_from_the_starting_surface": {"r²SCAN+rVV10": -2.71, "RPBE": -1.96, "rev-vdW-DF2": -2.56}, "methods_on_its_sign": "they agree"}, {"reaction": "HI(g) → I(surface) + 1/2 H₂(g)", "mean_from_the_starting_surface": {"r²SCAN+rVV10": -1.61, "RPBE": -0.93, "rev-vdW-DF2": -1.43}, "methods_on_its_sign": "they agree"}], "taking_off_an_atom": {"about": "The energy to take one atom of the surface into the gas, alone or with ligands from within 5 Å. PET-MAD-S ranked up to 12 unlike atoms that have enough within that reach, mostly with only their own and the nearest others, and DFT relaxed what the easiest of those left behind. That had no further search, so each value is an upper bound on its reaction's energy in this cell. A lone atom was taken from a modified site. Bonds and moves are net changes, since a like atom can drop into the hole. Only these products were tried.", "from_this_surface": [{"leaves_as": "CoI(g)", "its_unpaired_electrons_in_r²SCAN+rVV10": 2, "energy_eV": {"r²SCAN+rVV10": 6.1, "RPBE": 5.05, "rev-vdW-DF2": 6.38}, "methods_on_the_sign": "they agree", "bonds_cut": {"Co–Si": 7}, "its_ligands": "It had 1 of its 1 ligand already.", "atoms_tried": 4, "largest_move_of_the_rest_Å": 0.23}, {"leaves_as": "CoI₃(g)", "its_unpaired_electrons_in_r²SCAN+rVV10": 4, "energy_eV": {"r²SCAN+rVV10": 5.99, "RPBE": 4.09, "rev-vdW-DF2": 6.0}, "methods_on_the_sign": "they agree", "bonds_cut": {"Co–Si": 7, "Co–I": 3, "Si–I": 3}, "its_ligands": "It had none of its 3 ligands, and took 3 from other atoms.", "atoms_tried": 2, "largest_move_of_the_rest_Å": 0.21, "with_the_rest_in_its_lowest_known_form": {"about": "Another calculation reached a lower structure of the remaining atoms, by taking Co off the surface with added I (1 in the cell). Getting there from this one may take several hops, which weren't calculated.", "energy_eV": {"r²SCAN+rVV10": 5.75, "RPBE": 3.61, "rev-vdW-DF2": 5.57}}}], "from_the_starting_surface": [{"leaves_as": "Co(g)", "its_unpaired_electrons_in_r²SCAN+rVV10": 3, "energy_eV": {"r²SCAN+rVV10": 6.18, "RPBE": 5.77, "rev-vdW-DF2": 6.63}, "methods_on_the_sign": "they agree", "bonds_cut": {"Co–Si": 7}, "atoms_tried": 1, "largest_move_of_the_rest_Å": 0.15}]}, "the_modified_layer": {"about": "All in r²SCAN+rVV10, as means over each group. For the surface's own atoms, two numbers are the values before and after the modification. Bonds are judged by distance. A back bond joins two of the starting surface's atoms, other than H and terminal groups, and counts as broken once it's 25% longer or another atom has gone into it. ICOHP (more negative for a stronger covalent bond, and not a bond energy) and the bond order ICOBI come from our DFT code's own, still provisional projection, and compare only between bonds of the same elements. Bader's charges are left out where their basins are in doubt. Löwdin's depend on the projection, and show only trends.", "added_atoms": [{"atoms": "3 I, bonded to 1 Co and 1 Si", "height_over_those_Å": 2.32, "Bader_charge_e": -0.3, "Löwdin_charge_e": 0.05, "I–Co": {"length_Å": 2.635, "ICOHP_eV": -1.17, "ICOBI": 0.26}, "I–Si": {"length_Å": 2.655, "ICOHP_eV": -3.33, "ICOBI": 0.56}}, {"atoms": "1 I, bonded to 1 Co", "height_over_those_Å": 2.63, "Bader_charge_e": -0.28, "Löwdin_charge_e": -0.02, "I–Co": {"length_Å": 2.636, "ICOHP_eV": -1.1, "ICOBI": 0.27}}], "lowest_and_highest_added_atom_over_the_starting_top_Å": [2.04, 2.05], "mean_distance_to_the_nearest_like_added_atom_Å": {"I": 4.25}, "the_surface's_atoms": [{"atoms": "4 Co, bonded to 1 I of the added atoms", "rise_Å": 0.12, "Bader_charge_e": [-1.02, -0.86], "change_of_Löwdin_charge_e": 0.0, "back_bonds_an_atom": {"before": 7.0, "kept": 7.0}, "kept_back_bonds": {"to": "Si", "length_Å": [2.287, 2.32], "ICOHP_eV": [-2.06, -1.86], "ICOBI": [0.352, 0.312]}}, {"atoms": "3 Si, bonded to 1 I of the added atoms", "rise_Å": -0.03, "Bader_charge_e": [0.41, 0.59], "change_of_Löwdin_charge_e": 0.06, "back_bonds_an_atom": {"before": 3.0, "kept": 3.0}, "kept_back_bonds": {"to": "Co", "length_Å": [2.264, 2.263], "ICOHP_eV": [-2.43, -2.29], "ICOBI": [0.438, 0.396]}}], "broken_back_bonds_in_the_cell": 0}, "levels_eV": {"work_function_before_and_after": {"r²SCAN+rVV10": [5.33, 4.69], "RPBE": [5.05, 4.46], "rev-vdW-DF2": [5.3, 4.73]}, "its_change": {"r²SCAN+rVV10": -0.64, "RPBE": -0.59, "rev-vdW-DF2": -0.57}}, "other_structures": {"others_that_r²SCAN+rVV10_relaxed_to_within_0.01_to_0.2_eV_a_cell": 1, "some_with_other_sites_or_bonds (which needn't be the next lowest)": [{"r²SCAN+rVV10_energy_above_this_one_eV_a_cell": 1.17, "added_atoms": "3 I bonded to 1 Co and 1 Si; 1 I bonded to 1 Si. Broken bonds of the surface's own: 1."}]}, "structure": {"about": "Relaxed in r²SCAN+rVV10, in Cartesian Å, and without its 36 deepest atoms.", "cell": [[11.259, 0.0, 0.0], [-5.629, 9.75, 0.0], [0.0, 0.0, 27.0]], "added": ["I 3.81 6.43 11.64", "I -0.49 6.18 11.63", "I 6.17 2.95 11.63", "I -0.02 0.57 11.63"], "others": ["Si -1.94 5.36 9.56", "Si -0.01 2.25 9.56", "Si 7.59 2.13 9.55", "Si 3.67 2.12 9.55", "Si -3.67 8.61 9.55", "Si 0.01 8.76 9.55", "Si 5.69 5.46 9.50", "Si 1.88 5.35 9.49", "Si 3.69 8.70 9.48", "Co 5.61 3.26 9.07", "Co 0.02 6.52 9.07", "Co 5.64 9.72 9.06", "Co 3.75 6.50 9.01", "Co -1.87 9.75 8.94", "Co 7.51 6.48 8.91", "Co 1.86 3.26 8.91", "Co 7.52 0.01 8.90", "Co -1.87 3.25 8.83", "Si 3.77 4.32 8.14", "Si 5.64 7.60 8.14", "Si 1.85 7.58 8.14", "Si -1.85 7.56 8.13", "Si 5.64 1.11 8.13", "Si 1.85 1.07 8.13", "Si 7.48 4.28 8.11", "Si -0.02 4.38 8.11", "Si 9.44 1.08 8.11", "Si 5.62 3.24 6.67", "Si 0.00 6.51 6.67", "Si -5.62 9.74 6.66", "Si 3.76 6.50 6.66", "Si -1.87 9.75 6.63", "Si -3.75 6.50 6.61", "Si 1.88 3.25 6.61", "Si 1.88 9.75 6.61", "Si -1.87 3.25 6.55", "Co 3.77 4.33 5.87", "Co 5.62 7.60 5.86", "Co 1.87 7.56 5.86", "Co -1.86 7.58 5.85", "Co 5.63 1.10 5.85", "Co 1.87 1.07 5.85", "Co 7.48 4.32 5.84", "Co 0.01 4.36 5.84", "Co 9.40 1.07 5.84"]}, "run_times": ["r²SCAN+rVV10 relaxation of the starting surface in our DFT code, with other functionals' single points (81 atoms): 1,165 s on 16 vCPUs (AMD EPYC).", "r²SCAN+rVV10 relaxations of a gas in our DFT code, with other functionals' single points, 7 runs (1 to 4 atoms): 29 to 7,127 s each on 8 vCPUs (AMD EPYC, Intel Xeon).", "relaxations with the treatment undone, on the learned potential PET-MAD-S (1.6): 14 s on 32 vCPUs (Intel Xeon 6975P-C).", "r²SCAN+rVV10 relaxations of the surfaces that products leave behind, in our DFT code, with other functionals' single points, 2 runs (80 to 81 atoms): 651 to 2,466 s each on 32 vCPUs (Intel Xeon).", "basin hopping on the learned potentials PET-MAD-XS and PET-MAD-S (1.6), 2 runs (85 atoms): 754 to 1,191 s each on 16 vCPUs (AMD EPYC, Intel Xeon).", "r²SCAN+rVV10 relaxations of a coverage's candidates in our DFT code, with other functionals' single points (85 atoms): 1,691 s on 32 vCPUs (AMD EPYC).", "relaxations with a learned potential, and not DFT, 3 runs (85 atoms): 1 s each on one shared H100.", "a look for atoms to remove, on the learned potential PET-MAD-S (1.6): 20 s on 32 vCPUs (AMD EPYC 9755)."]}